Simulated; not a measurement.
{"formula": "BaPr2NiO5", "space_group": "Immm", "property": "electronic permittivity and Born charges", "method": {"name": "HSE06 perturbation theory, with the ions held, on the structure from r²SCAN+U (U = 2.4 eV on Ni), in its magnetic order and averaged over that order's domains", "program": "our DFT code", "known_error": "In our tests of HSE06 on 15 magnetic insulators, beside four in which it gave no value or didn't finish, the electronic permittivity was typically 6% from the measured one, and no crystal's mean error was much over 10%, except in two compounds of Eu, whose values were 20 and 51% too high, but no tested crystal had 4f in the core."}, "notes": ["The indices and the reflectance, at normal incidence, hold well below the gap and above the vibrations, and the polarisability is by Clausius and Mossotti's relation. A single permittivity is a mean over directions, and the single index and the reflectance follow from the mean electronic permittivity. The principal indices are listed lowest first, and the birefringence is their spread.", "Tensors have x along a and y in the plane of a and b, and a Born tensor is that of the atom at its site's listed position, with a row for each direction of the field. An element's sites are numbered in the structure's order.", "The structure's stability wasn't tested in HSE06.", "The remaining notes are on the crystal's structure and ground state.", "Pr is calculated as trivalent, with its 4f electrons held in the core, so their moment and levels are left out. Its PAW file is pslibrary's, regenerated with an added f projector that was set by agreement with VASP.", "Pr's filled 4f level can really lie above the anions' bands, and narrow the gap greatly.", "In our tests on oxides of divalent Mn or Ni, the gap in r²SCAN with a U was mostly too narrow, by up to 1.8 eV.", "r²SCAN+U can choose the wrong magnetic order, or give one to a crystal that really has none."], "values": {"electronic_permittivity": 4.25, "refractive_index": 2.06, "principal_refractive_indices": [2.041, 2.057, 2.088], "birefringence": 0.047, "reflectance_below_the_gap": 0.12, "electronic_polarisability_Å3_per_formula_unit": 16.9, "electronic_permittivity_tensor": [[4.23, 0, 0], [0, 4.16, 0], [0, 0, 4.36]], "born_charges_e": [{"site": "Ba", "mean": 2.84, "tensor": [[2.79, 0, 0], [0, 3.2, 0], [0, 0, 2.55]]}, {"site": "Pr", "mean": 3.82, "tensor": [[3.77, 0, 0], [0, 3.62, 0], [0, 0, 4.08]]}, {"site": "Ni", "mean": 1.94, "tensor": [[1.91, 0, 0], [0, 1.64, 0], [0, 0, 2.27]]}, {"site": "O1", "mean": -2.36, "tensor": [[-2.55, 0, 0], [0, -1.59, 0], [0, 0, -2.96]]}, {"site": "O2", "mean": -2.52, "tensor": [[-2.42, 0, 0], [0, -2.63, 0.39], [0, 0.47, -2.5]]}]}, "structure": {"cell": {"a": 3.854, "b": 5.985, "c": 11.832}, "sites": [["Ba", "2a", 0, 0, 0], ["Pr", "4j", 0.5, 0, 0.2976], ["Ni", "2c", 0.5, 0.5, 0], ["O", "2d", 0.5, 0, 0.5], ["O", "8l", 0, 0.2418, 0.3571]], "relaxed_in": "r²SCAN+U (U = 2.4 eV on Ni)", "starting_structure": "a measured one from the Crystallography Open Database"}, "ground_state": {"method": "r²SCAN+U", "program": "our DFT code", "energy_above_hull_meV_per_atom": 0, "magnetic_order_without_4f_moments": "antiferromagnetic"}, "run_times": {"this_property": ["Our DFT code, HSE06 single point (18 atoms, 3×3×3 k-mesh, spin-polarised): 3.4 min on 16 vCPUs (AMD EPYC).", "Our DFT code, HSE06 DFPT permittivity and Born charges with their ground state (18 atoms, 3×3×3 k-mesh, spin-polarised): 15 min on 32 vCPUs (AMD EPYC).", "Together these used 9.0 vCPU-hours."]}}